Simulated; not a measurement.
{"formula": "ZrSiO4", "space_group": "I4_1/amd", "property": "the gap in a hybrid whose exact exchange follows the crystal's screening at every distance", "method": {"name": "a range-separated dielectric-dependent hybrid, starting from the crystal as relaxed in r²SCAN", "program": "dft", "run_in": "DD-RSH-CAM with spin–orbit coupling", "in_general": "DD-RSH-CAM (Chen et al., 2018, Phys. Rev. Materials 2, 073803) has full exact exchange at short range, and at long range a share 1/ε∞, by r²SCAN. Elements beyond Ni bring spin–orbit coupling, except beside some lanthanides. Zero-point motion is omitted. On 37 semiconductors without O or Cu, at measured cells, its mean error was 0.16 eV, and plain HSE06's 0.22. Many oxides' gaps are 0.5 to 1 eV too wide. The DFT code gives the permittivity, the screening and the levels. Our own scripts fit the range, and find the band edges, taking levels between the k-mesh's points from a like hybrid of shorter range.", "caveats": ["Where a band edge is made of d levels whose shell isn't full, DD-RSH-CAM's gap can be far too wide: by 1 to 3 eV in the monoxides from MnO to NiO (Liu et al., 2020, J. Phys.: Condens. Matter 32, 015502). In our tests it is 0.7 eV too wide in TiO₂, whose shell is empty, and in LiCoO₂, whose cobalt has no moment, it is 6.5 eV where HSE06 gives 4.2."]}, "notes": ["The DFT code calculated the crystal as relaxed in r²SCAN, with no atom moved, and made its orbitals self-consistent in the dielectric-dependent hybrid DD-RSH-CAM. Here its share of exact exchange falls from 100% at short range to 25.8% at long range, and the rest is PBE's. The share is half way down when two electrons are 0.33 Å apart.", "Where a band edge is made of d levels whose shell isn't full, DD-RSH-CAM's gap can be far too wide: by 1 to 3 eV in the monoxides from MnO to NiO (Liu et al., 2020, J. Phys.: Condens. Matter 32, 015502). In our tests it is 0.7 eV too wide in TiO₂, whose shell is empty, and in LiCoO₂, whose cobalt has no moment, it is 6.5 eV where HSE06 gives 4.2."], "values": {"band_gap_by_DD-RSH-CAM_in_eV": 8.03, "excess_of_the_least_direct_gap_over_the_band_gap_by_DD-RSH-CAM_in_eV": 0.32, "electronic_permittivity_by_r²SCAN": 3.87, "inverse_range_of_the_screening_in_Å⁻¹": 1.46}, "structure": {"origin_choice": 2, "cell": {"a": 6.624, "c": 5.988}, "sites": [["Zr", "4a", 0, 0.75, 0.125], ["Si", "4b", 0, 0.25, 0.375], ["O", "16h", 0, 0.066, 0.1959]], "relaxed_in": "r²SCAN", "starting_structure": "a measured one from the Crystallography Open Database"}, "notes_on_the_results": {"notes": ["The share at long range is the inverse of the electronic permittivity, which by perturbation theory in r²SCAN is 3.87, the mean of the principal values 3.81, 3.81 and 4.01.", "The inverse range, μ = 1.46 Å⁻¹, is fitted to the screening, as calculated at 552 wavevectors in the random-phase approximation on r²SCAN's bands.", "Band gap in DD-RSH-CAM, with spin–orbit coupling: 8.03 eV, indirect, from Γ to a point near k = (0.42, 0.42, 0.48). The least direct gap is 8.35 eV, at Γ. Without the coupling the band gap is 8.04 eV. Here k is in the reciprocal axes of the conventional cell."]}, "run_times": {"this_calculation": ["r²SCAN DFPT permittivity and Born charges with their ground state (12 atoms, 4×4×4 k-mesh): 45 s on 4 vCPUs (AMD EPYC).", "RPA@r²SCAN dielectric matrix at one q-point with its ground state (12 atoms, 4 k-points, 1,179 empty bands, 150 eV screening cutoff): 45 s on 16 vCPUs (Intel Xeon).", "DD-RSH-CAM single point (12 atoms, 45 k-points): 11 s on 16 vCPUs (Intel Xeon).", "DD-RSH-CAM's screened stand-in single point with band energies (12 atoms, 45 k-points, bands at 5 k-points): 32 s on 16 vCPUs (Intel Xeon).", "r²SCAN+SOC single point with band energies (12 atoms, 45 k-points, with a search for the band edges over many further k-points): 85 s on 16 vCPUs (Intel Xeon).", "DD-RSH-CAM+SOC single point (12 atoms, 45 k-points): 2.7 min on 16 vCPUs (Intel Xeon).", "DD-RSH-CAM's screened stand-in+SOC single point with band energies (12 atoms, 45 k-points, bands at 3 k-points): 1.7 min on 16 vCPUs (Intel Xeon).", "Together these used 2.0 vCPU-hours."]}}